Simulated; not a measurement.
{"step": "CH3NC(CH3)O* + O* → CH3C(O)NCH2* + OH*", "face": "Ru(10-15)", "about": "Part of a network of reactions for the thermal atomic layer deposition of Ru on itself. The slab was cut from the crystal at rev-vdW-DF2's lattice (a = 2.711, c = 4.276 Å), and is 7.2 Å thick, with its lowest 50% of atoms held. It has narrow (0001) terraces, between steps of both close-packed sorts. In rev-vdW-DF2's tests of this slab with Cl, CO and an adatom, a finer k-mesh than the energies' moved an energy of adsorption by up to 0.01 eV (0.6%), a wider cell (where the site was the same) by 0.01 eV (0.6%), and more held layers by 0.13 eV (7.0%), where the percentages are of those energies' mean size.", "method": "Plane-wave PAW DFT in our DFT code. rev-vdW-DF2 made the structures and vibrations, from starts that learned potentials proposed, and r²SCAN+rVV10, optB88-vdW and RPBE are single points on those structures. optB88-vdW is close kin to rev-vdW-DF2, so their agreement shows little, and RPBE has no dispersion, so it binds large fragments too weakly. A star marks what is adsorbed. Each fragment is alone in its cell on a clean face, where a film that grows is crowded and rough. Energies are electronic, with no zero-point energy unless they say so. The slab is Ru80, with its lowest 40 atoms held, in a cell of 1.35 nm² by 25 Å, with a dipole correction. Its k-mesh is 2×2 shifted for structures and 3×3 for energies, which are extrapolated from a Gaussian smearing of 0.2 eV. Each energy had a search for lower electronic states. rev-vdW-DF2's also tested for a magnet, and the other methods have spin only where it found one. Wavenumbers are with the slab held still, so by the reduced mass the stretch of a bond to one of its atoms is too low, by up to about half where that atom is much the lighter. Reactants and products are each at their lowest found, and apart, from runs that aren't among those timed here. Atoms count as bonded within 1.22 times the sum of their covalent radii plus 0.1 Å, and hollows of different stacking aren't told apart.", "search": "The learned potential PET-MAD began 18 scans and 40 guesses with the bonds half made, and refined the lowest, which it also tried at 24 other places. Another learned potential climbed from 32 copies of the lowest tops. DFT tried 3 of the lowest paths, and a lower one may exist. Moves between sites and conformers are taken to be faster than the step. One calculator jumped between all these structures, which is the likely cause of any warning on its trajectory's energy.", "known_errors": ["Against 15 barriers of small molecules on Ru, Rh, Ir and NiAl, derived from measurements (three are those of functionals that match molecular beams, one of them RPBE), the mean absolute error was 0.41 eV (46% of the mean size) in rev-vdW-DF2, 0.50 (55%) in r²SCAN+rVV10, 0.35 (39%) in optB88-vdW and 0.16 (18%) in RPBE. On average rev-vdW-DF2 put the 7 from the gas 0.56 eV (77%) too low, the 5 splittings on the surface 0.29 eV (31%) too low and the 3 recombinations 0.28 eV (22%) too high. In rev-vdW-DF2, 29 differences between them of over 0.2 eV (0.87 on average) were 58% off, and 86% had the right sign. So rev-vdW-DF2 missed our pass mark (0.2 eV and 25%, with differences under 50% off and 85% right in sign). RPBE met it. Trends between faces are barely tested. No measured case had a halogen, a precursor or a large ligand, or was on Mo or a silicide.", "A random 162 steps were searched again on PET-MAD alone, about three times as hard and from another seed. In rev-vdW-DF2 its top was over 0.1 eV lower (about 14% of a typical barrier) in 24, and that much higher in 11. Only 10 of the lower ones were converged saddles that lead to the products, and those were at most 0.5 eV lower.", "As a test of the program alone, VASP made r²SCAN+rVV10 single points on the same structures for 1099 steps of smaller fragments without spin. Its barriers differed from our DFT code's by a mean 0.004 eV (0.6% of their mean size), and by at most 0.03."], "outcome": "The top is a saddle that was converged on DFT's forces, with a negative curvature along its mode. DFT relaxations from its two sides gave the structures before and after it. Those could stop at 0.05 eV/Å, so either may be a shelf and no true minimum.", "top_above_the_reactants_eV": {"rev-vdW-DF2": 1.72, "r²SCAN+rVV10": 1.72, "optB88-vdW": 1.82, "RPBE": 2.11, "range": "0.39 eV, 21% of their mean size (0.10 eV without RPBE)"}, "reaction_energy_eV": {"rev-vdW-DF2": 0.37, "r²SCAN+rVV10": 0.37, "optB88-vdW": 0.42, "RPBE": 0.43, "range": "0.06 eV, 15% of their mean size (0.05 eV without RPBE)", "signs": "agree"}, "rates": {"about": "By transition-state theory, at kT/h over the highest in free energy of the top and the two sides, with no tunnelling, diffusion or count of equivalent paths. Where two fragments meet, a constant is per site, and is to be multiplied by both coverages. The adsorbate's atoms vibrate harmonically on a rigid slab, with imaginary modes and those under 50 cm⁻¹ raised to that, which understates the entropy of what is loosely bound.", "°C": [200, 300, 400], "forward": {"rev-vdW-DF2_zero_point_change_to_the_top_eV": -0.17, "rev-vdW-DF2_prefactor_over_the_top_at_300_°C_per_s": "8.9e+11", "log10_rate_constant_per_s": {"rev-vdW-DF2": [-4.6, -1.7, 0.4], "r²SCAN+rVV10": [-4.7, -1.7, 0.3], "optB88-vdW": [-5.7, -2.6, -0.4], "RPBE": [-8.7, -5.1, -2.5], "range": [4.1, 3.4, 2.9], "range_without_RPBE": [1.1, 0.9, 0.8]}}, "backward": {"rev-vdW-DF2_zero_point_change_to_the_top_eV": -0.11, "rev-vdW-DF2_prefactor_over_the_top_at_300_°C_per_s": "6.7e+11", "log10_rate_constant_per_s": {"rev-vdW-DF2": [-1.3, 1.0, 2.6], "r²SCAN+rVV10": [-1.3, 1.0, 2.6], "optB88-vdW": [-1.8, 0.5, 2.2], "RPBE": [-4.8, -1.9, 0.1], "range": [3.5, 2.9, 2.5], "range_without_RPBE": [0.5, 0.5, 0.4]}}}, "in_rev-vdW-DF2": {"apart": {"CH3NC(CH3)O*": "N to 1 Ru; O to 1 Ru", "O*": "O to 2 Ru", "CH3C(O)NCH2*": "C to 1 Ru; N to 1 Ru; O to 1 Ru", "OH*": "O to 2 Ru"}, "along_the_path": {"before": {"eV_against_the_top_on_the_structures_mesh": -1.23, "parting_C1–H2_Å": 1.1, "forming_H2–O12_Å": 2.64, "bonded": "N to 1 Ru; O to 1 Ru; O to 3 Ru"}, "top": {"eV_against_the_top_on_the_structures_mesh": 0.0, "parting_C1–H2_Å": 1.53, "forming_H2–O12_Å": 1.14, "bonded": "C to 1 Ru; N to 1 Ru; O to 1 Ru; O to 3 Ru"}, "after": {"eV_against_the_top_on_the_structures_mesh": -0.2, "parting_C1–H2_Å": 2.35, "forming_H2–O12_Å": 0.97, "bonded": "C to 1 Ru; N to 1 Ru; O to 1 Ru; O to 3 Ru"}}, "at_the_top": {"bonds_to_the_slab_Å": {"C1–Ru(s)": [2.47], "N5–Ru(s)": [1.98], "O11–Ru(s)": [2.08], "O12–Ru(s)": [2.04, 2.1, 2.1]}, "own_bonds_Å": {"C1–N5": 1.44, "N5–C6": 1.33, "C6–C7": 1.5, "C6–O11": 1.29, "H2–O12": 1.14}, "bader_charge_e": -1.24, "bader_charges_e": {"C1": 0.06, "N5": -1.14, "C6": 1.28, "C7": 0.02, "O11": -1.1, "O12": -1.01}, "work_function_eV": {"clean": 4.87, "with_it": 4.31}, "d_band_centre_of_the_bonded_atoms_when_clean_eV": -1.43, "largest_move_of_a_slab_atom_Å": 0.19, "wavenumbers_cm-1": "942i 40 102 112 141 211 239 303 309 324 361 378 504 542 577 614 668 829 967 988 1006 1086 1101 1134 1265 1341 1364 1399 1403 1430 1444 2851 2941 2944 3014 3063", "structure_Å": "C1 0.00 0.00 1.90; H2 -1.03 -0.28 0.80; H3 -0.80 -0.28 2.61; H4 0.95 -0.46 2.23; N5 0.14 1.41 1.67; C6 -0.42 2.44 2.29; C7 -1.23 2.26 3.55; H8 -2.25 1.96 3.28; H9 -0.80 1.48 4.19; H10 -1.28 3.21 4.09; O11 -0.31 3.63 1.82; O12 -1.85 -0.09 0.03; Ru(s) 0.99 -1.11 -0.07; Ru(s) 0.83 1.58 -0.18; Ru(s) 0.34 4.19 -0.07; Ru(s) -1.58 1.34 -1.48; Ru(s) -1.29 -1.44 -1.48; Ru(s) -3.76 -0.30 -0.67"}}, "run_times": ["a search for a fragment's poses with the learned potential PET-MAD (91 atoms): 1,177 s on 16 vCPUs (Intel Xeon).", "a search for a step's saddles with the learned potential PET-MAD (92 atoms): 1,452 s on 16 vCPUs (AMD EPYC).", "rev-vdW-DF2 search for a saddle and its ends in our DFT code, with the learned potential PET-MAD choosing the steps (92 atoms): 1,273 s on 16 vCPUs (AMD EPYC).", "rev-vdW-DF2 relaxation of a slab in our DFT code (80 atoms): 45 s on 16 vCPUs (AMD EPYC).", "rev-vdW-DF2 single point on a slab in our DFT code, with a search for lower electronic states, 3 runs (80 to 92 atoms): 31 to 797 s each on 16 vCPUs (AMD EPYC, Intel Xeon).", "r²SCAN+rVV10 single point on a slab in our DFT code, with a search for lower electronic states, 2 runs (80 to 92 atoms): 170 to 287 s each on 16 vCPUs (AMD EPYC).", "optB88-vdW single point on a slab in our DFT code, with a search for lower electronic states, 2 runs (80 to 92 atoms): 45 to 73 s each on 16 vCPUs (AMD EPYC).", "RPBE single point on a slab in our DFT code, with a search for lower electronic states, 2 runs (80 to 92 atoms): 39 to 113 s each on 16 vCPUs (AMD EPYC, Intel Xeon).", "searches for saddles and their ends with a learned potential, and not DFT (92 atoms): 18 s on one shared H100.", "rev-vdW-DF2 force constants of an adsorbate by finite differences in our DFT code, 2 runs (92 atoms): 1,075 to 1,916 s each on 16 vCPUs (AMD EPYC, Intel Xeon)."]}